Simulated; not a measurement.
{"formula": "CuAgZn", "space_group": "C2/m", "property": "relaxed structure and formation energy", "method": {"name": "r²SCAN", "program": "dft", "known_error": "On alloys and other crystals with few anions or none in our tests, it missed measured formation enthalpies by 0.05 eV per atom and volumes by 1.5% on average. Its competing phases and elements may have used any of our builds. Put on one zero, their energies agreed within 0.13 meV per atom in nine of ten, but about one magnetic run in fifty ended in another state."}, "notes": ["A learned potential took the relaxation's first steps, and DFT finished it. No distortion of lower symmetry was looked for, except any that an order of spins or orbitals brings, so the crystal may be unstable against one.", "The hull is built from a list of measured and predicted phases of these elements, in the same method. Most of those were relaxed by a learned potential and then loosely by DFT, which in a few left the potential's cell as it was.", "In our tests the cohesive energies of 22 transition metals missed by 0.4 eV per atom on average, and a compound carries its elements' errors in proportion.", "The states at the Fermi level are averaged over about 0.1 eV.", "The formation energy is relative to fcc Cu, fcc Ag and hcp Zn.", "Our list of phases has no other structure of this formula, so none was compared."], "structure": {"cell": {"a": 8.691, "b": 3.75, "c": 5.543, "beta": 109.55}, "sites": [["Cu", "4i", 0.1584, 0, 0.075], ["Ag", "4i", 0.169, 0, 0.5965], ["Zn", "4i", 0.4925, 0, 0.2294]], "relaxed_in": "r²SCAN", "before_relaxation": {"source": "a calculated one from the Alexandria database", "space_group": "C2/m", "cell": {"a": 8.994, "b": 3.838, "c": 5.563, "beta": 111.95}, "sites": [["Cu", "4i", 0.1565, 0, 0.0742], ["Ag", "4i", 0.1692, 0, 0.5939], ["Zn", "4i", 0.4906, 0, 0.2308]]}}, "values": {"formation_energy_eV_per_atom": -0.001, "energy_above_hull_meV_per_atom": 73, "cohesive_energy_eV_per_atom": 2.75, "band_gap_eV": 0.0, "states_at_fermi_level_per_eV_per_atom": 0.27, "unenhanced_sommerfeld_coefficient_mJ_per_K2_per_mol_of_atoms": 0.63, "density_g_per_cm3": 9.24, "volume_Å3_per_atom": 14.19, "magnetic_order": "none", "dimensions_of_bonding": 3, "is_polar": false, "nearest_neighbours_Å": {"Cu–Zn": 2.57, "Cu–Ag": 2.68}, "neighbours": {"Cu": "5 Zn (2 at 2.57, 2 at 2.67 and 1 at 2.74 Å), 3 Cu (1 at 2.60 and 2 at 2.76 Å) and 4 Ag (1 at 2.68, 2 at 2.69 and 1 at 2.86 Å) [cuboctahedron]", "Ag": "4 Cu (1 at 2.68, 2 at 2.69 and 1 at 2.86 Å), 5 Zn (2 at 2.71, 1 at 2.77 and 2 at 2.81 Å) and 3 Ag at 2.77 Å [cuboctahedron]", "Zn": "5 Cu (2 at 2.57, 2 at 2.67 and 1 at 2.74 Å), 2 Zn at 2.59 and 2.96 Å and 5 Ag (2 at 2.71, 1 at 2.77 and 2 at 2.81 Å) [cuboctahedron]"}, "lowest_mixture_of_other_formulas": [{"formula": "Cu5Zn8", "space_group": "I-43m", "share_of_atoms": 0.456, "formation_energy_eV_per_atom": -0.126, "structure_is_from": "the Materials Project"}, {"formula": "Ag", "share_of_atoms": 0.333}, {"formula": "Cu3Zn", "space_group": "Pm-3m", "share_of_atoms": 0.21, "formation_energy_eV_per_atom": -0.076, "structure_is_by_analogy": true}], "energy_above_that_mixture_meV_per_atom": 73}, "notes_on_the_results": {"notes": ["No lower state came from starting with parallel spins."]}, "run_times": {"relaxation_and_ground_state": ["The learned potential PET-MAD, first guess at the structure, which DFT may not use (6 atoms): 10 s on 4 vCPUs (AMD EPYC).", "r²SCAN single point, 5 runs (6 atoms): from 6 s (420 k-points, light settings) to 17 s (420 k-points, spin-polarised, light settings) on 4 vCPUs, summing to 62 s.", "r²SCAN relaxation, 2 runs (6 atoms): 14 s (480 k-points, 6 steps) and 14 s (972 k-points, 7 steps) on 16 vCPUs.", "r²SCAN single point with band energies (6 atoms, 525 k-points, bands at 614 k-points): 9 s on 16 vCPUs (Intel Xeon).", "Together these used 15 vCPU-minutes."]}}